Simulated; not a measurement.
{"formula": "C22H20CoN6O10", "space_group": "P-1", "property": "band gap", "method": {"name": "HSE06, without phonons or spin–orbit coupling", "program": "dft", "known_error": "In our tests on 44 magnetic insulators of 3d metals, HSE06 missed the measured gap, mostly an edge of absorption, by 0.7 eV on average, and was usually too wide."}, "notes": ["The least direct gap is taken within one spin.", "Excitations within a partly filled d shell can absorb light far below this gap.", "Coordinates of k are in the reciprocal axes of the conventional cell.", "The remaining notes are on the crystal's structure and ground state.", "r²SCAN+rVV10 can choose the wrong magnetic order, or give one to a crystal that really has none."], "caution": "The crystal's structure or ground state is in some doubt; see the notes after the results.", "structure": {"cell": {"a": 4.912, "b": 6.427, "c": 18.702, "alpha": 80.95, "beta": 82.6, "gamma": 70.05}, "sites": [["Co", "1a", 0, 0, 0], ["C", "2i", 0.0532, 0.704, 0.1329], ["C", "2i", 0.0635, 0.0785, 0.4984], ["C", "2i", 0.1026, 0.4603, 0.2603], ["C", "2i", 0.1406, 0.6355, 0.2029], ["C", "2i", 0.1155, 0.373, 0.9106], ["C", "2i", 0.187, 0.1208, 0.5589], ["C", "2i", 0.2063, 0.9893, 0.6265], ["C", "2i", 0.2832, 0.9167, 0.1536], ["C", "2i", 0.298, 0.2979, 0.5506], ["C", "2i", 0.3374, 0.0365, 0.68], ["C", "2i", 0.4236, 0.3339, 0.6076], ["O", "2i", 0.0395, 0.6654, 0.7562], ["O", "2i", 0.1648, 0.2692, 0.9734], ["O", "2i", 0.198, 0.4322, 0.3192], ["O", "2i", 0.2039, 0.5333, 0.8834], ["O", "2i", 0.3802, 0.7902, 0.9522], ["N", "2i", 0.1447, 0.8798, 0.1032], ["N", "2i", 0.285, 0.7734, 0.2142], ["N", "2i", 0.4465, 0.2042, 0.6713], ["H", "2i", 0.0817, 0.1833, 0.4475], ["H", "2i", 0.109, 0.6159, 0.8073], ["H", "2i", 0.1233, 0.8509, 0.6381], ["H", "2i", 0.2869, 0.4055, 0.4994], ["H", "2i", 0.3461, 0.6689, 0.9324], ["H", "2i", 0.3867, 0.043, 0.1463], ["H", "2i", 0.3856, 0.7696, 0.2627], ["H", "2i", 0.3569, 0.9345, 0.7324], ["H", "2i", 0.5118, 0.4691, 0.6036], ["H", "2i", 0.5518, 0.7352, 0.9805]], "relaxed_in": "r²SCAN+rVV10", "starting_structure": "a measured one from the Crystallography Open Database"}, "values": {"band_gap_eV": 2.86, "gap_type": "between opposite spins", "valence_top_at": "zone-boundary point k = (0.5, 0.5, 0.5)", "conduction_bottom_at": "zone-boundary point k = (0, 0.5, 0.5)", "least_direct_gap_eV": 3.12, "least_direct_gap_at": "zone-boundary point k = (0, 0.5, 0.5)"}, "ground_state": {"method": "r²SCAN+rVV10", "program": "dft", "energy_above_hull_meV_per_atom": 177, "band_gap_eV": 1.23, "magnetic_order": "ferromagnetic", "kind_of_order_is_decided_in_this_method": false}, "notes_on_the_results": {"notes": ["The valence top is in the minority spin, and the conduction bottom in the other.", "The remaining notes are on the crystal's structure and ground state.", "Its volume ends 7% smaller than in the measured structure from which it began. The calculation leaves out thermal and zero-point expansion.", "The magnetic order is undecided, since the lowest states are too close to rank with confidence.", "The magnetic order is in doubt, since the runs that ranked the orders may have filled the orbitals differently."]}, "run_times": {"this_property": ["HSE06 single point with band energies (59 atoms, 20 k-points, bands at 8 k-points, spin-polarised): 4.0 min on 32 vCPUs (Intel Xeon)."]}}